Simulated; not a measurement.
{"formula": "ScMn4P2", "space_group": "P4_2/mnm", "property": "relaxed structure and formation energy", "method": {"name": "r²SCAN", "program": "dft", "known_error": "On magnetic metals in our tests, it missed measured formation enthalpies by 0.08 eV per atom and volumes by 2% on average. Its competing phases and elements may have used any of our builds. Put on one zero, their energies agreed within 0.13 meV per atom in nine of ten, but about one magnetic run in fifty ended in another state."}, "notes": ["A learned potential took the relaxation's first steps, and DFT finished it. No distortion of lower symmetry was looked for, except any that an order of spins or orbitals brings, so the crystal may be unstable against one.", "The hull is built from a list of measured and predicted phases of these elements, in the same method. Most of those were relaxed by a learned potential and then loosely by DFT, which in a few left the potential's cell as it was.", "In our tests the cohesive energies of 22 transition metals missed by 0.4 eV per atom on average, and a compound carries its elements' errors in proportion.", "The states at the Fermi level are averaged over about 0.1 eV.", "Our list of phases has no other structure of this formula, so none was compared.", "r²SCAN can give a metal moments that are too large, or that the real one lacks, and can choose the wrong order."], "values": {"formation_energy_eV_per_atom": -0.705, "energy_above_hull_meV_per_atom": 40, "cohesive_energy_eV_per_atom": 4.09, "band_gap_eV": 0.0, "states_at_fermi_level_per_eV_per_atom": 0.52, "unenhanced_sommerfeld_coefficient_mJ_per_K2_per_mol_of_atoms": 1.22, "density_g_per_cm3": 5.73, "volume_Å3_per_atom": 13.53, "magnetic_order": "antiferromagnetic", "kind_of_order_is_decided_in_this_method": true, "net_moment_μB_per_formula_unit": 0.0, "dimensions_of_bonding": 3, "is_polar": false, "nearest_neighbours_Å": {"Mn–P": 2.33, "Sc–P": 2.79}, "neighbours": {"Sc": "6 P (4 at 2.79 and 2 at 2.97 Å) and 12 Mn at 3.14 Å [ScP₆ octahedron, angles 83 to 97°]", "Mn": "3 P (1 at 2.33 and 2 at 2.39 Å), 6 Mn (1 at 2.55, 1 at 2.59 and 4 at 2.61 Å) and 3 Sc at 3.14 Å", "P": "6 Mn (2 at 2.33 and 4 at 2.39 Å) and 3 Sc (2 at 2.79 and 1 at 2.97 Å)"}, "shortest_distances_of_other_pairs_Å": {"Sc–Sc": 3.72}, "lowest_mixture_of_other_formulas": [{"formula": "ScMn5P3", "space_group": "P2_1/m", "share_of_atoms": 0.643, "formation_energy_eV_per_atom": -0.783, "structure_is_by_analogy": true}, {"formula": "Mn", "share_of_atoms": 0.214}, {"formula": "ScP", "space_group": "Fm-3m", "share_of_atoms": 0.143, "formation_energy_eV_per_atom": -1.693, "structure_is_from": "the Materials Project"}], "energy_above_that_mixture_meV_per_atom": 40}, "structure": {"cell": {"a": 7.141, "c": 3.716}, "sites": [["Sc", "2a", 0, 0, 0], ["Mn", "8i", 0.1577, 0.5899, 0], ["P", "4f", 0.2938, 0.2938, 0]], "relaxed_in": "r²SCAN", "before_relaxation": {"source": "a calculated one, made by putting other elements into a structure from the Materials Project or the Crystallography Open Database and relaxing it with the learned potential PET-OMat", "space_group": "P4_2/mnm", "cell": {"a": 6.85, "c": 3.672}, "sites": [["Sc", "2a", 0, 0, 0], ["Mn", "8i", 0.1551, 0.5864, 0], ["P", "4f", 0.2851, 0.2851, 0]]}}, "notes_on_the_results": {"notes": ["Through its 6 P, Sc shares edges with 2 Sc and 12 Mn, and corners with 8 Sc (Sc–P–Sc 138°) and 12 Mn. Through its 3 P, Mn shares edges with 3 Sc and 1 Mn, and corners with 3 Sc and 13 Mn (Mn–P–Mn 67 to 142°).", "The formation energy is relative to hcp Sc (ferromagnetic in r²SCAN, unlike the real metal; the moments lower that metal by about 40 meV per Sc atom), antiferromagnetic δ-Mn (lower in r²SCAN than its usual form) and black P (measured enthalpies usually start from red P or else from white P, which lies higher).", "The relaxed crystal is itself among the listed phases, one built by analogy with a form of ScFe₄P₂."]}, "run_times": {"relaxation_and_ground_state": ["The learned potential PET-OMat, first guess at the structure, which DFT may not use (14 atoms): 7 s on 4 vCPUs (Intel Xeon).", "r²SCAN single point, 2 runs (14 atoms, spin-polarised): 8 s (72 k-points) and 35 s (450 k-points) on 4 vCPUs (Intel Xeon 6975P-C).", "r²SCAN relaxation, 2 runs (14 atoms, spin-polarised): 10 s (192 k-points, 3 steps) and 20 s (216 k-points, 13 steps) on 16 vCPUs (AMD EPYC).", "r²SCAN single point, 13 runs (14 atoms): from 7 s (192 k-points, light settings) to 34 s (160 k-points, spin-polarised, light settings) on 4 vCPUs, summing to 4.2 min.", "r²SCAN single point, 41 runs (spin-polarised): from 9 s to 28 s (both of those: 14 atoms, 192 k-points, light settings) on 16 vCPUs, summing to 12 min.", "r²SCAN single point, 2 runs (14 atoms, spin-polarised, light settings): 43 s (160 k-points) and 47 s (192 k-points) on 4 vCPUs (Intel Xeon).", "r²SCAN relaxation, 12 runs (14 atoms, 192 k-points, spin-polarised): from 11 s (2 steps) to 83 s (4 steps) on 16 vCPUs, summing to 7.4 min.", "r²SCAN single point with band energies (14 atoms, 448 k-points, bands at 214 k-points, spin-polarised): 27 s on 16 vCPUs (AMD EPYC).", "Together these used 5.8 vCPU-hours."]}}